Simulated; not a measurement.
{"series": "Capture at the levels of Ni_Ti in anatase TiO₂", "what_changes": "the charge", "about": "These values are gathered from the members' own records, and the series may have further members that aren't given here. A pair of members is compared in the methods that have both. The methods disagree on it if two put it in opposite orders, each by more than any stated margin, and it's otherwise too close to tell if one is within that margin. Signs are counted likewise. A percentage is null where the mean size is within the margin. Agreement between methods doesn't show that they're right.", "quantities": [{"quantity": "the level above the valence band, in eV", "methods_and_checks": ["DFT, in supercells of 120 to 224 sites, with the screened hybrid HSE06, r²SCAN with 1/ε∞ of exact exchange (DD-r²SCAN), the middle-range hybrid HISS and plain r²SCAN. Each has its own band edges and its own curves, along the line between the two charges' minima. A small v is a vacancy. HSE06's levels passed their lab check, missing 55 measured ones, mostly in Si, Ge and GaN, by 0.13 eV on average (10% of the gap), while HISS's and r²SCAN's failed it. HSE06's differences within a host missed by 0.14 eV, nearly their own mean size, its only three in oxides were about 0.4 eV too shallow, and no gate oxide or silicon nitride was checked."], "members": [{"member": "(+2/+1)", "note": "Its own record has further notes. It's outside the gap in r²SCAN. The search for starts, in HSE06 or r²SCAN, met a state well under its own lowest Ni_Ti(+2), at this charge or another, in which the host had rearranged further or another defect had formed. That state wasn't taken as a start. The search for starts, in HSE06 or r²SCAN, met a state well under its own lowest Ni_Ti(+1), at this charge or another, in which the host had rearranged further or another defect had formed. That state wasn't taken as a start.", "DD-r²SCAN": 0.81, "HISS": 1.16, "r²SCAN": -0.02}, {"member": "(+1/0)", "note": "Its own record has further notes. The search for starts, in HSE06 or r²SCAN, met a state well under its own lowest Ni_Ti(+1), at this charge or another, in which the host had rearranged further or another defect had formed. That state wasn't taken as a start. The search for starts, in HSE06 or r²SCAN, met a state well under its own lowest Ni_Ti(0), at this charge or another, in which the host had rearranged further or another defect had formed. That state wasn't taken as a start.", "DD-r²SCAN": 1.03, "HISS": 1.4, "r²SCAN": 0.14}, {"member": "(0/-1)", "note": "Its own record has further notes. The search for starts, in HSE06 or r²SCAN, met a state well under its own lowest Ni_Ti(0), at this charge or another, in which the host had rearranged further or another defect had formed. That state wasn't taken as a start.", "DD-r²SCAN": 1.24, "HISS": 1.29, "r²SCAN": 0.98}, {"member": "(-1/-2)", "note": "Its own record has further notes.", "HSE06": 1.56, "DD-r²SCAN": 1.63, "HISS": 1.84, "r²SCAN": 1.29}]}, {"quantity": "the mean of the two charges' relaxation energies, in eV", "methods_and_checks": ["DFT, in supercells of 120 to 224 sites, with the screened hybrid HSE06, r²SCAN with 1/ε∞ of exact exchange (DD-r²SCAN), the middle-range hybrid HISS and plain r²SCAN. Each has its own band edges and its own curves, along the line between the two charges' minima. A small v is a vacancy. These missed their lab check: 20 in HSE06, mostly in GaN, were too large by 0.17 eV on average (53% of their mean), as an offset and not a factor, though changes within a host were good to 28%."], "members": [{"member": "(+2/+1)", "note": "Its own record has further notes. HSE06's, DD-r²SCAN's and r²SCAN's rest on an extended curve.", "HSE06": 1.16, "DD-r²SCAN": 1.19, "HISS": 1.38}, {"member": "(+1/0)", "note": "Its own record has further notes. HSE06's, DD-r²SCAN's and r²SCAN's rest on an extended curve.", "HSE06": 1.29, "DD-r²SCAN": 1.31, "HISS": 1.47}, {"member": "(0/-1)", "note": "Its own record has further notes.", "HSE06": 0.95, "DD-r²SCAN": 0.95, "HISS": 1.07}, {"member": "(-1/-2)", "note": "Its own record has further notes. DD-r²SCAN's rests on an extended curve.", "HSE06": 1.24, "DD-r²SCAN": 1.21, "HISS": 1.38, "r²SCAN": 0.98}]}, {"quantity": "the classical barrier to capturing an electron, in eV, where the level is in the gap and the curves give one under 2.5", "methods_and_checks": ["DFT, in supercells of 120 to 224 sites, with the screened hybrid HSE06, r²SCAN with 1/ε∞ of exact exchange (DD-r²SCAN), the middle-range hybrid HISS and plain r²SCAN. Each has its own band edges and its own curves, along the line between the two charges' minima. A small v is a vacancy. These missed their lab check: half of 16 in HSE06 were 0.12 to 2.3 eV where the measured activation energy is under 0.09, so a high one doesn't show that the real capture is slow."], "members": [{"member": "(+2/+1)", "note": "Its own record has further notes. HSE06's is 0.7 to 1.1, by where the extension begins. DD-r²SCAN's and HISS's rest on an extended curve."}, {"member": "(+1/0)", "note": "Its own record has further notes."}, {"member": "(0/-1)", "note": "Its own record has further notes. HSE06's, DD-r²SCAN's and HISS's rest on an extended curve."}, {"member": "(-1/-2)", "note": "Its own record has further notes.", "r²SCAN": 0.02}]}, {"quantity": "the classical barrier to capturing a hole, in eV, where the level is in the gap and the curves give one under 2.5", "methods_and_checks": ["DFT, in supercells of 120 to 224 sites, with the screened hybrid HSE06, r²SCAN with 1/ε∞ of exact exchange (DD-r²SCAN), the middle-range hybrid HISS and plain r²SCAN. Each has its own band edges and its own curves, along the line between the two charges' minima. A small v is a vacancy. These missed their lab check: half of 16 in HSE06 were 0.12 to 2.3 eV where the measured activation energy is under 0.09, so a high one doesn't show that the real capture is slow."], "members": [{"member": "(+2/+1)", "note": "Its own record has further notes. HSE06's and DD-r²SCAN's rest on an extended curve.", "HSE06": 0.07, "DD-r²SCAN": 0.03, "HISS": 0.01}, {"member": "(+1/0)", "note": "Its own record has further notes. HSE06's, DD-r²SCAN's and r²SCAN's rest on an extended curve.", "HSE06": 0.04, "DD-r²SCAN": 0.01, "HISS": 0.0}, {"member": "(0/-1)", "note": "Its own record has further notes.", "HSE06": 0.01, "DD-r²SCAN": 0.03, "HISS": 0.02, "r²SCAN": 0.02}, {"member": "(-1/-2)", "note": "Its own record has further notes. HSE06's, DD-r²SCAN's, HISS's and r²SCAN's rest on an extended curve.", "HSE06": 0.02, "DD-r²SCAN": 0.03, "HISS": 0.05, "r²SCAN": 0.01}]}]}